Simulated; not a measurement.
{"formula": "SrMnOS", "space_group": "Cmc2_1", "property": "effective masses", "method": {"name": "r²SCAN without spin–orbit coupling or phonons, as the bare bands' conductivity masses, averaged over each edge's carriers at 300 K", "program": "The DFT code and BoltzTraP2 26.3.1", "known_error": "We have no test on magnets or on bands as narrow as its holes', whose masses depend strongly on the functional, and whose real carriers often hop as small polarons."}, "notes": ["A carrier's mass is the harmonic mean over directions.", "The distance to the next band is the least at one k-point, among the states within 0.1 eV of the edge.", "The masses are averaged over magnetic domains.", "The moments are held in their order, which a real crystal may have lost at 300 K. Another order, even of nearly the same energy, can halve or double a heavy mass.", "The remaining notes are on the crystal's structure and ground state.", "r²SCAN can choose the wrong magnetic order, or give one to a crystal that really has none."], "caution": "The crystal's structure or ground state is in some doubt; see the notes after the results.", "structure": {"cell": {"a": 3.963, "b": 13.534, "c": 6.007}, "sites": [["Sr", "4a", 0, 0.1576, 0], ["Mn", "4a", 0, 0.4367, 0.0796], ["O", "4a", 0, 0.4396, 0.4113], ["S", "4a", 0, 0.1657, 0.4968]], "relaxed_in": "r²SCAN", "starting_structure": "a calculated one from the Open Quantum Materials Database"}, "values": {"electron_mass_mₑ": 0.94, "electron_masses_by_direction_mₑ": {"along a": 0.57, "along c": 1.3, "along b": 1.5}, "electron_density_of_states_mass_mₑ": 1.3, "effective_density_of_conduction_states_at_300_K_per_cm3": 3.8e+19, "distance_to_the_next_conduction_band_of_its_spin_eV": 0.05, "hole_mass_mₑ": 5.6, "hole_masses_by_direction_mₑ": {"along c": 4.9, "along b": 5.7, "along a": 6.2}, "hole_density_of_states_mass_mₑ": 10, "effective_density_of_valence_states_at_300_K_per_cm3": 8.4e+20, "distance_to_the_next_valence_band_of_its_spin_eV": 0.0}, "ground_state": {"method": "r²SCAN", "program": "dft", "energy_above_hull_meV_per_atom": 4, "magnetic_order": "antiferromagnetic"}, "notes_on_the_results": {"notes": ["Two bands of one spin meet at the valence top, to within 5 meV.", "The magnetic cell is twice as large as the crystal's primitive cell. That folds the bands, so the next band can be the same one, brought from another wavevector.", "The remaining notes are on the crystal's structure and ground state.", "Without a U, the gap in r²SCAN of a compound with moments on an open d shell can be several times too narrow."]}, "run_times": {"this_property": ["r²SCAN single point with band energies, 7 runs (16 atoms, 120 k-points, spin-polarised): from 12 s (bands at 1 k-point) to 78 s (bands at 320 k-points) on 16 vCPUs (AMD EPYC), summing to 4.8 min.", "BoltzTraP2, band interpolation and Boltzmann transport (16 atoms, 18 bands, 560 irreducible k-points): 31 s on 4 vCPUs (AMD EPYC).", "Together these used 78 vCPU-minutes."]}}